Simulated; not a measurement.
{"series": "Capture at the (0/-1) level of Mg_Zn in crystalline InGaZnO₄, with Ga and Zn ordered in rows, alone and with a neighbouring defect", "what_changes": "the neighbour", "about": "These values are gathered from the members' own records, and the series may have further members that aren't given here. A pair of members is compared in the methods that have both. The methods disagree on it if two put it in opposite orders, each by more than any stated margin, and it's otherwise too close to tell if one is within that margin. Signs are counted likewise. A percentage is null where the mean size is within the margin. Agreement between methods doesn't show that they're right.", "quantities": [{"quantity": "the level above the valence band, in eV", "methods_and_checks": ["DFT, in supercells of 120 to 224 sites, with the screened hybrid HSE06, r²SCAN with 1/ε∞ of exact exchange (DD-r²SCAN), the middle-range hybrid HISS and plain r²SCAN. Each has its own band edges and its own curves, along the line between the two charges' minima. A small v is a vacancy. HSE06's levels passed their lab check, missing 55 measured ones, mostly in Si, Ge and GaN, by 0.13 eV on average (10% of the gap), while HISS's and r²SCAN's failed it. HSE06's differences within a host missed by 0.14 eV, nearly their own mean size, its only three in oxides were about 0.4 eV too shallow, and no gate oxide or silicon nitride was checked."], "members": [{"member": "Mg_Zn–v_Ga", "note": "-1 is never the stable charge. Its own record has further notes.", "HSE06": 1.9, "DD-r²SCAN": 2.48, "HISS": 2.46, "r²SCAN": 0.85}, {"member": "Li_Zn–Mg_Zn", "HSE06": 0.61, "DD-r²SCAN": 1.29, "HISS": 1.18}, {"member": "Mg_Zn–N_O", "note": "It lies on site 3 of O's 4 kinds (2 Ga and 2 Zn at a mean 2.03 Å in the crystal). Its own record has further notes.", "HSE06": 2.06, "DD-r²SCAN": 2.78, "HISS": 2.71, "r²SCAN": 1.2}, {"member": "Mg_Zn–F_i", "note": "Its own record has further notes. The search for starts, in HSE06 or r²SCAN, met a state well under its own lowest Mg_Zn–F_i(0), at this charge or another, in which the host had rearranged further or another defect had formed. That state wasn't taken as a start.", "HSE06": 0.92, "DD-r²SCAN": 1.55, "HISS": 1.45}, {"member": "Mg_Zn–Zn_Ga", "HSE06": 0.64, "DD-r²SCAN": 1.27, "HISS": 1.15, "r²SCAN": 0.19}], "agreement": {"margin": 0.03, "all methods": {"on_each_member's_sign": {"agree": 5, "disagree": 0}, "on_each_pair's_order": {"agree": 9, "disagree": 0, "too_close_to_tell": 1}}, "DD-r²SCAN against HSE06": {"on_each_member's_sign": {"agree": 5, "disagree": 0}, "on_each_pair's_order": {"agree": 9, "disagree": 0, "too_close_to_tell": 1}, "mean_difference": 0.648, "mean_absolute_difference_as_percent_of_the_mean_size": 52.9, "mean_absolute_difference_in_changes_between_members_as_percent_of_their_mean_size": 7.9}, "HISS against HSE06": {"on_each_member's_sign": {"agree": 5, "disagree": 0}, "on_each_pair's_order": {"agree": 9, "disagree": 0, "too_close_to_tell": 1}, "mean_difference": 0.564, "mean_absolute_difference_as_percent_of_the_mean_size": 46.0, "mean_absolute_difference_in_changes_between_members_as_percent_of_their_mean_size": 7.7}, "r²SCAN against HSE06": {"on_each_member's_sign": {"agree": 3, "disagree": 0}, "on_each_pair's_order": {"agree": 3, "disagree": 0}, "mean_difference": -0.787, "mean_absolute_difference_as_percent_of_the_mean_size": 51.3, "mean_absolute_difference_in_changes_between_members_as_percent_of_their_mean_size": 42.3}}}, {"quantity": "the mean of the two charges' relaxation energies, in eV", "methods_and_checks": ["DFT, in supercells of 120 to 224 sites, with the screened hybrid HSE06, r²SCAN with 1/ε∞ of exact exchange (DD-r²SCAN), the middle-range hybrid HISS and plain r²SCAN. Each has its own band edges and its own curves, along the line between the two charges' minima. A small v is a vacancy. These missed their lab check: 20 in HSE06, mostly in GaN, were too large by 0.17 eV on average (53% of their mean), as an offset and not a factor, though changes within a host were good to 28%."], "members": [{"member": "Mg_Zn–v_Ga", "note": "-1 is never the stable charge. Its own record has further notes.", "HSE06": 1.46, "DD-r²SCAN": 1.56, "HISS": 1.63, "r²SCAN": 1.06}, {"member": "Li_Zn–Mg_Zn", "note": "HSE06's, DD-r²SCAN's and HISS's rest on an extended curve.", "HSE06": 1.32, "DD-r²SCAN": 1.47, "HISS": 1.57}, {"member": "Mg_Zn–N_O", "note": "It lies on site 3 of O's 4 kinds (2 Ga and 2 Zn at a mean 2.03 Å in the crystal). Its own record has further notes.", "HSE06": 1.19, "DD-r²SCAN": 1.28, "HISS": 1.33, "r²SCAN": 1.01}, {"member": "Mg_Zn–F_i", "note": "Its own record has further notes. HSE06's rests on an extended curve.", "HSE06": 1.47, "DD-r²SCAN": 1.55, "HISS": 1.67}, {"member": "Mg_Zn–Zn_Ga", "note": "HSE06's and r²SCAN's rest on an extended curve.", "HSE06": 0.89, "DD-r²SCAN": 1.08, "HISS": 1.19, "r²SCAN": 0.39}], "agreement": {"margin": 0.03, "all methods": {"on_each_member's_sign": {"agree": 5, "disagree": 0}, "on_each_pair's_order": {"agree": 9, "disagree": 0, "too_close_to_tell": 1}}, "DD-r²SCAN against HSE06": {"on_each_member's_sign": {"agree": 5, "disagree": 0}, "on_each_pair's_order": {"agree": 9, "disagree": 0, "too_close_to_tell": 1}, "mean_difference": 0.122, "mean_absolute_difference_as_percent_of_the_mean_size": 9.6, "mean_absolute_difference_in_changes_between_members_as_percent_of_their_mean_size": 19.6}, "HISS against HSE06": {"on_each_member's_sign": {"agree": 5, "disagree": 0}, "on_each_pair's_order": {"agree": 9, "disagree": 0, "too_close_to_tell": 1}, "mean_difference": 0.212, "mean_absolute_difference_as_percent_of_the_mean_size": 16.7, "mean_absolute_difference_in_changes_between_members_as_percent_of_their_mean_size": 28.0}, "r²SCAN against HSE06": {"on_each_member's_sign": {"agree": 3, "disagree": 0}, "on_each_pair's_order": {"agree": 3, "disagree": 0}, "mean_difference": -0.36, "mean_absolute_difference_as_percent_of_the_mean_size": 30.5, "mean_absolute_difference_in_changes_between_members_as_percent_of_their_mean_size": 56.1}}}, {"quantity": "the classical barrier to capturing an electron, in eV, where the level is in the gap and the curves give one under 2.5", "methods_and_checks": ["DFT, in supercells of 120 to 224 sites, with the screened hybrid HSE06, r²SCAN with 1/ε∞ of exact exchange (DD-r²SCAN), the middle-range hybrid HISS and plain r²SCAN. Each has its own band edges and its own curves, along the line between the two charges' minima. A small v is a vacancy. These missed their lab check: half of 16 in HSE06 were 0.12 to 2.3 eV where the measured activation energy is under 0.09, so a high one doesn't show that the real capture is slow."], "members": [{"member": "Mg_Zn–v_Ga", "note": "-1 is never the stable charge. Its own record has further notes.", "HSE06": 0.03, "DD-r²SCAN": 0.0, "HISS": 0.0, "r²SCAN": 0.03}, {"member": "Li_Zn–Mg_Zn"}, {"member": "Mg_Zn–N_O", "note": "It lies on site 3 of O's 4 kinds (2 Ga and 2 Zn at a mean 2.03 Å in the crystal). Its own record has further notes.", "HSE06": 0.01, "DD-r²SCAN": 0.0, "HISS": 0.0, "r²SCAN": 0.06}, {"member": "Mg_Zn–F_i", "note": "Its own record has further notes.", "HSE06": 0.01, "DD-r²SCAN": 0.08, "HISS": 0.09}, {"member": "Mg_Zn–Zn_Ga"}]}, {"quantity": "the classical barrier to capturing a hole, in eV, where the level is in the gap and the curves give one under 2.5", "methods_and_checks": ["DFT, in supercells of 120 to 224 sites, with the screened hybrid HSE06, r²SCAN with 1/ε∞ of exact exchange (DD-r²SCAN), the middle-range hybrid HISS and plain r²SCAN. Each has its own band edges and its own curves, along the line between the two charges' minima. A small v is a vacancy. These missed their lab check: half of 16 in HSE06 were 0.12 to 2.3 eV where the measured activation energy is under 0.09, so a high one doesn't show that the real capture is slow."], "members": [{"member": "Mg_Zn–v_Ga", "note": "-1 is never the stable charge. Its own record has further notes. HSE06's, DD-r²SCAN's, HISS's and r²SCAN's rest on an extended curve.", "HSE06": 0.04, "r²SCAN": 0.0}, {"member": "Li_Zn–Mg_Zn", "note": "HSE06's, DD-r²SCAN's and HISS's rest on an extended curve.", "DD-r²SCAN": 0.01, "HISS": 0.03}, {"member": "Mg_Zn–N_O", "note": "It lies on site 3 of O's 4 kinds (2 Ga and 2 Zn at a mean 2.03 Å in the crystal). Its own record has further notes. DD-r²SCAN's and r²SCAN's rest on an extended curve.", "r²SCAN": 0.02}, {"member": "Mg_Zn–F_i", "note": "Its own record has further notes. HSE06's, DD-r²SCAN's and HISS's rest on an extended curve.", "HSE06": 0.01, "DD-r²SCAN": 0.02, "HISS": 0.0}, {"member": "Mg_Zn–Zn_Ga", "note": "HSE06's, DD-r²SCAN's, HISS's and r²SCAN's rest on an extended curve.", "HSE06": 0.0, "DD-r²SCAN": 0.02, "HISS": 0.0, "r²SCAN": 0.02}]}]}